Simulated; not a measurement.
{"formula": "LaGaO3", "space_group": "R-3c", "property": "core-level binding energy in X-ray photoemission", "of": {"line": "O 1s"}, "method": {"name": "HSE06 without the valence electrons' spin–orbit coupling, with a core electron taken out of one atom in a supercell of 80 atoms, and the valence electrons relaxed (ΔSCF)", "program": "dft", "known_error": "In our tests without moments, this calculation in HSE06 missed 25 measured lines of B to Ti by 0.45 eV on average, mostly on the low side."}, "notes": ["The hole leaves the supercell charged. The DFT code adds 0.46 eV for its periodic images, with the electrons' permittivity of 4.5 to 4.7 that it gives in r²SCAN.", "Counted from the valence band's top, an energy tells as much of that top as of the atom's charge, and a spectrum that is counted from the Fermi level would lie higher.", "The energies are the calculation's own, with no measured line to set their scale. In the supercell, the DFT code's search for a lower state of the electrons was off. Satellites, vibrations and surfaces are left out.", "The remaining notes are on the crystal's structure and ground state.", "The gap in r²SCAN is typically 20 to 30% too narrow, by our tests."], "values": {"binding_energy_from_the_valence_band_top_eV": 526.4, "counted_from": "the valence band's top"}, "structure": {"cell": {"a": 5.531, "c": 13.351}, "sites": [["La", "6a", 0, 0, 0.25], ["Ga", "6b", 0, 0, 0], ["O", "18e", 0.4389, 0, 0.25]], "relaxed_in": "r²SCAN", "starting_structure": "a calculated one from the Materials Project"}, "ground_state": {"method": "r²SCAN", "program": "dft", "energy_above_hull_meV_per_atom": 0, "magnetic_order": "none"}, "notes_on_the_results": {"notes": ["The same calculation in plain r²SCAN gives 527.81 eV. Part of that difference is the core's own, and alike in all of the element's crystals."]}, "run_times": {"this_property": ["HSE06 single point (10 atoms, 72 k-points): 12 s on 16 vCPUs (AMD EPYC).", "r²SCAN DFPT permittivity and Born charges with their ground state (10 atoms, 80 k-points, 80-point k-mesh for the density and further k-points of its own for the field's response): 11 s on 4 vCPUs (AMD EPYC 9R45).", "pydefect, image-charge correction: 1 s on 4 vCPUs (AMD EPYC).", "HSE06 ΔSCF core-level binding energy from a ground state and a spin-polarised core-hole run (80 atoms, 9 k-points): 28 min on 32 vCPUs (AMD EPYC).", "r²SCAN single point (10 atoms, 72 k-points): 6 s on 4 vCPUs (AMD EPYC).", "r²SCAN ΔSCF core-level binding energy from a ground state and a spin-polarised core-hole run (80 atoms, 9 k-points): 94 s on 16 vCPUs (AMD EPYC).", "Together these used 15 vCPU-hours."]}}